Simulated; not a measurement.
{"formula": "VCuZn2", "space_group": "P4/mmm", "property": "Bader charges", "method": {"name": "r²SCAN, with Bader's analysis of the density", "program": "our DFT code", "known_error": "In our tests on over 100 crystals, our DFT code's and VASP's mean charges of an element differed by 0.01 e in the median, and by about 0.3 e at most, in perchlorates, where our DFT code's match a calculation with all the electrons."}, "notes": ["A Bader charge is not an oxidation state: in a salt it's usually smaller, and in an alloy it also counts how the atoms share the space.", "Our own script averages the atoms' charges, and gives any maximum of the density on a bond between two like atoms of a non-metal or metalloid to those atoms.", "Electrons between the atoms, as in an electride, count as an atom's unless the density has a maximum there."], "caution": "The crystal's structure or ground state is in some doubt; see the notes after the results.", "values": {"mean_charges_e": {"V": 0.63, "Cu": -0.17, "Zn": -0.23}, "mean_basin_volumes_Å3": {"V": 12.4, "Cu": 12.6, "Zn": 13.9}}, "structure": {"cell": {"a": 2.7, "c": 7.229}, "sites": [["V", "1a", 0, 0, 0], ["Cu", "1b", 0, 0, 0.5], ["Zn", "2h", 0.5, 0.5, 0.2669]], "relaxed_in": "r²SCAN", "starting_structure": "a calculated one from the Alexandria database"}, "ground_state": {"method": "r²SCAN", "program": "our DFT code", "energy_above_hull_meV_per_atom": 0, "magnetic_order": "antiferromagnetic"}, "notes_on_the_results": {"notes": ["The remaining notes are on the crystal's structure and ground state.", "Only some starts reach its moments, and DFT often gives such a metal moments that the real one lacks, so this one's may not be real."]}, "run_times": {"this_property": ["Our DFT code, r²SCAN single point with Bader charges (8 atoms, 972 k-points, spin-polarised): 39 s on 4 vCPUs (AMD EPYC)."]}}